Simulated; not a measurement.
{"formula": "LuAu2", "space_group": "I4/mmm", "property": "relaxed structure and ground state", "method": {"name": "RPBE", "program": "dft", "in_general": "The crystal is relaxed with density functional theory in a plane-wave PAW code, using RPBE, a GGA functional, with spin. DFT starts from a learned potential's guess (PET-MAD or PET-OMat) where that lies near the starting structure, and from the starting structure too where the guess goes far. A few collinear magnetic orders are tried wherever a moment survives, and the relaxation keeps the starting symmetry unless such an order lowers it. All this is at 0 K, for perfectly ordered crystals, without zero-point energy, spin–orbit coupling, a Hubbard U or long-range dispersion forces."}, "values": {"volume_Å3_per_atom": 20.96, "density_g_per_cm3": 15.02, "formation_energy_eV_per_atom": -0.841, "band_gap_eV": 0.0, "magnetic_order": "none"}, "structure": {"cell": {"a": 3.725, "c": 9.068}, "sites": [["Lu", "2a", 0, 0, 0], ["Au", "4e", 0, 0, 0.3361]], "relaxed_in": "RPBE", "starting_structure": "a calculated one from the Materials Project", "before_relaxation": {"space_group": "I4/mmm", "cell": {"a": 3.645, "c": 8.897}, "sites": [["Lu", "2a", 0, 0, 0], ["Au", "4e", 0, 0, 0.3361]]}}, "notes_on_the_results": {"notes": ["Relaxed LuAu₂: space group I4/mmm, 3 atoms in the primitive cell, 20.96 Å³ per atom, 15.02 g/cm³", "Neighbours: Lu has 10 Au (8 at 3.02 and 2 at 3.05 Å). Au has 5 Au (1 at 2.97 and 4 at 3.06 Å) and 5 Lu (4 at 3.02 and 1 at 3.05 Å). The shortest Lu–Lu distance is 3.72 Å.", "Formation energy: −0.841 eV per atom, from hcp Lu (space group P6_3/mmc) and fcc Au (space group Fm-3m).", "Magnetism: no moments. No lower state came from starting with parallel spins.", "Band gap (RPBE): none, so it is a metal. The density of states at the Fermi level, averaged over about 0.1 eV, is 0.34 per eV per atom."]}, "run_times": {"this_calculation": ["RPBE single point, 4 runs (3 atoms): from 3 s (512 k-points, light settings) to 9 s (512 k-points, spin-polarised, light settings) on 4 vCPUs, summing to 21 s.", "RPBE relaxation, 2 runs (3 atoms): 8 s (600 k-points, 5 steps) and 23 s (3,888 k-points, 4 steps) on 4 vCPUs (Intel Xeon).", "RPBE single point with band energies (3 atoms, 864 k-points, bands at 336 k-points): 9 s on 4 vCPUs (Intel Xeon).", "Together these used 4.1 vCPU-minutes."]}}